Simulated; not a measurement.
{"formula": "Cs2RbTl3Cl6", "space_group": "C2/m", "property": "band gap", "method": {"name": "HSE06, without phonons or spin–orbit coupling, but for the values that name the coupling", "program": "dft", "known_error": "In our tests on ten halides of Tl or Pb, HSE06 without spin–orbit coupling missed the measured gap by 0.3 eV on average, either way."}, "notes": ["The change that spin–orbit coupling makes to the gap is from HSE06 made self-consistent with it.", "In our tests on five halides of Tl or Pb, HSE06's gap with the coupling was 0.4 to 1.0 eV narrower than the measured one.", "Coordinates of k are in the reciprocal axes of the conventional cell."], "values": {"band_gap_eV": 4.42, "gap_type": "indirect", "valence_top_at": "zone-boundary point k = (0.5, 0.5, −0.5)", "conduction_bottom_at": "zone-boundary point k = (1, 0, −0.5)", "least_direct_gap_eV": 4.53, "least_direct_gap_at": "zone-boundary point k = (1, 0, −0.5)", "band_gap_with_spin_orbit_eV": 4.23, "least_direct_gap_with_spin_orbit_eV": 4.34}, "structure": {"cell": {"a": 20.076, "b": 4.673, "c": 9.251, "beta": 101.2}, "sites": [["Cs", "4i", 0.3326, 0, 0.684], ["Rb", "2a", 0, 0, 0], ["Tl", "2c", 0, 0, 0.5], ["Tl", "4i", 0.334, 0, 0.1791], ["Cl", "4i", 0.1602, 0, 0.5783], ["Cl", "4i", 0.1641, 0, 0.0483], ["Cl", "4i", 0.4931, 0, 0.2486]], "relaxed_in": "r²SCAN+rVV10", "starting_structure": "a calculated one from the Alexandria database"}, "ground_state": {"method": "r²SCAN+rVV10", "program": "dft", "energy_above_hull_meV_per_atom": 42, "band_gap_eV": 3.78, "band_gap_with_spin_orbit_eV": 3.59, "magnetic_order": "none"}, "run_times": {"this_property": ["HSE06 single point with band energies, 2 runs (12 atoms): 12 s (10 k-points, bands at 1 k-point) and 25 s (15 k-points, bands at 7 k-points) on 16 vCPUs (Intel Xeon).", "HSE06+SOC single point with band energies (12 atoms, 10 k-points, bands at 1 k-point): 28 s on 16 vCPUs (AMD EPYC).", "Together these used 17 vCPU-minutes."]}}